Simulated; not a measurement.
{"formula": "TiGeAs", "space_group": "P4/nmm", "property": "electric field gradients and quadrupole couplings", "method": {"name": "r²SCAN", "program": "dft", "known_error": "In our tests on 74 crystals, 83 quadrupole couplings of various elements lay typically 10% from the measured ones, and within 25% four times in five, though small ones can be far off."}, "notes": ["The gradients are for atoms at rest. Vzz is the tensor's principal value of largest size. A coupling is the size of eQVzz/h, for the isotope's tabulated quadrupole moment Q (Stone, IAEA, INDC(NDS)-0833, 2021)."], "caution": "Some of these results are doubtful; see the notes after them.", "structure": {"origin_choice": 2, "cell": {"a": 3.544, "c": 7.92}, "sites": [["Ti", "2c", 0.25, 0.25, 0.2672], ["Ge", "2a", 0.75, 0.25, 0], ["As", "2c", 0.25, 0.25, 0.6154]], "relaxed_in": "r²SCAN", "starting_structure": "a calculated one from the Alexandria database"}, "values": {"sites": {"Ti": {"Vzz_1e21_V_per_m2": -0.48, "asymmetry": 0.0, "isotope": "49Ti", "quadrupole_coupling_size_MHz": 2.89, "highest_NQR_line_MHz": 0.62}, "Ge": {"Vzz_1e21_V_per_m2": -11.5, "asymmetry": 0.0, "isotope": "73Ge", "quadrupole_coupling_size_MHz": 54.3, "highest_NQR_line_MHz": 9.05}, "As": {"Vzz_1e21_V_per_m2": 3.87, "asymmetry": 0.0, "Vzz_axis": "along c (towards a neighbouring Ti)", "isotope": "75As", "quadrupole_coupling_size_MHz": 29.1, "highest_NQR_line_MHz": 14.5}}}, "ground_state": {"method": "r²SCAN", "program": "dft", "energy_above_hull_meV_per_atom": 129, "magnetic_order": "none"}, "notes_on_the_results": {"notes": ["At As, a coarser mesh of k-points changes the gradient by 6%.", "By Löwdin's projections, As's p orbital along the axis of Vzz holds 1.18 electrons, and the two across it 1.22 each on average. These counts move charge from anions to cations, so they compare only between sites with like neighbours, and to about 0.03 electron. In our tests an imbalance of under 0.2 electron followed the gradient poorly.", "At Ti and Ge, a coarser mesh of k-points may change the gradient by up to a quarter, or by 0.04 × 10²¹ V/m² where it is small."]}, "run_times": {"this_property": ["r²SCAN single point with electric field gradients (6 atoms, 4,046 k-points): 23 s on 16 vCPUs (Intel Xeon).", "r²SCAN single point with electric field gradients (6 atoms, 1,960 k-points): 23 s on 4 vCPUs (Intel Xeon).", "r²SCAN single point (6 atoms, 968 k-points): 18 s on 4 vCPUs (Intel Xeon).", "Together these used 8.9 vCPU-minutes."]}}